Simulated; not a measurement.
{"formula": "TiTa2Si6", "space_group": "C222", "property": "electric field gradients and quadrupole couplings", "method": {"name": "r²SCAN", "program": "dft", "known_error": "In our tests on 74 crystals, 83 quadrupole couplings of various elements lay typically 10% from the measured ones, and within 25% four times in five, though small ones can be far off."}, "notes": ["The gradients are for atoms at rest. Vzz is the tensor's principal value of largest size. A coupling is the size of eQVzz/h, for the isotope's tabulated quadrupole moment Q (Stone, IAEA, INDC(NDS)-0833, 2021). A site's number counts its element's sites in the structure's order.", "Spin–orbit coupling is left out, which can move the gradients at and beside Ta. In our tests it moved some heavy elements' by next to nothing, and Bi's in Bi₂Se₃ by over half."], "caution": "Some of these results are doubtful; see the notes after them.", "structure": {"cell": {"a": 4.745, "b": 8.251, "c": 6.556}, "sites": [["Ti", "2a", 0, 0, 0], ["Ta", "4k", 0.25, 0.25, 0.6659], ["Si", "4g", 0, 0.3441, 0], ["Si", "8l", 0.2438, 0.4205, 0.3307]], "relaxed_in": "r²SCAN", "starting_structure": "a calculated one from the Alexandria database"}, "values": {"sites": {"Ti": {"Vzz_1e21_V_per_m2": 1.57, "asymmetry": 0.95, "Vzz_axis": "along b (towards a neighbouring Si)", "isotope": "49Ti", "quadrupole_coupling_size_MHz": 9.39, "highest_NQR_line_MHz": 1.81}, "Ta": {"Vzz_1e21_V_per_m2": 5.02, "asymmetry": 0.63, "isotope": "181Ta", "quadrupole_coupling_size_MHz": 385, "highest_NQR_line_MHz": 79.0}, "Si1": {"Vzz_1e21_V_per_m2": -2.67, "asymmetry": 0.3}, "Si2": {"Vzz_1e21_V_per_m2": -2.5, "asymmetry": 0.5}}}, "ground_state": {"method": "r²SCAN", "program": "dft", "energy_above_hull_meV_per_atom": 0, "magnetic_order": "none"}, "notes_on_the_results": {"notes": ["At Ta, Si1 and Si2, a coarser mesh of k-points may change the gradient by up to a quarter, or by 0.04 × 10²¹ V/m² where it is small.", "Where the asymmetry is near 1, Vzz's sign and axis say little."]}, "run_times": {"this_property": ["r²SCAN single point with electric field gradients, 2 runs (9 atoms): 14 s (1,512 k-points) and 20 s (3,200 k-points) on 16 vCPUs (AMD EPYC)."]}}